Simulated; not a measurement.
{"formula": "AcZrAsO2", "space_group": "Cmcm", "property": "Bader charges", "method": {"name": "r²SCAN, with Bader's analysis of the density", "program": "our DFT code", "known_error": "In our tests on over 100 crystals, our DFT code's and VASP's mean charges of an element differed by 0.01 e in the median, and by about 0.3 e at most, in perchlorates, where our DFT code's match a calculation with all the electrons."}, "notes": ["A Bader charge is not an oxidation state: in a salt it's usually smaller, and in an alloy it also counts how the atoms share the space.", "Our own script averages the atoms' charges, and gives any maximum of the density on a bond between two like atoms of a non-metal or metalloid to those atoms.", "Electrons between the atoms, as in an electride, count as an atom's unless the density has a maximum there.", "The values leave out spin–orbit coupling.", "The remaining notes are on the crystal's structure and ground state.", "The ground state's two gaps alone don't show whether spin–orbit coupling has inverted the bands."], "caution": "The crystal's structure or ground state is in some doubt; see the notes after the results.", "structure": {"cell": {"a": 3.956, "b": 12.41, "c": 7.466}, "sites": [["Ac", "4c", 0, 0.272, 0.25], ["Zr", "4a", 0, 0, 0], ["As", "4c", 0, 0.5407, 0.25], ["O", "8f", 0, 0.1613, 0.552]], "relaxed_in": "r²SCAN", "starting_structure": "a calculated one from the Alexandria database"}, "values": {"mean_charges_e": {"Ac": 2.22, "Zr": 2.14, "As": -1.55, "O": -1.4}, "mean_basin_volumes_Å3": {"Ac": 21.5, "Zr": 12.6, "As": 29.4, "O": 14.1}}, "ground_state": {"method": "r²SCAN", "program": "our DFT code", "energy_above_hull_meV_per_atom": 28, "magnetic_order": "none"}, "notes_on_the_results": {"notes": ["The remaining notes are on the crystal's structure and ground state.", "The ground state's bands, in r²SCAN, touch or overlap only slightly, and that functional can close a real gap."]}, "run_times": {"this_property": ["Our DFT code, r²SCAN single point with Bader charges (10 atoms, 240 k-points): 37 s on 4 vCPUs (Intel Xeon)."]}}